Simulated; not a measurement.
{"formula": "Ba2ZnB2S6", "space_group": "C2/m", "property": "elastic stiffness", "method": {"name": "r²SCAN, from the stresses under strains of about 1% with the atoms relaxed, at 0 K", "program": "dft", "known_error": "In our tests of r²SCAN on semiconductors and insulators without moments, the bulk modulus was typically 6% from the measured one (167 crystals), and the shear modulus 4%, mostly too high (57)."}, "notes": ["The constants are the independent ones, in Voigt's notation, with x along a and y in the plane of a and b.", "The remaining notes are on the crystal's structure and ground state.", "The gap in r²SCAN is typically 20 to 30% too narrow, by our tests."], "structure": {"cell": {"a": 11.6, "b": 6.363, "c": 7.447, "beta": 115.45}, "sites": [["Ba", "4i", 0.1999, 0, 0.7003], ["Zn", "2a", 0, 0, 0], ["B", "4i", 0.4537, 0, 0.2274], ["S", "4i", 0.2869, 0, 0.171], ["S", "8j", 0.0444, 0.2536, 0.2702]], "relaxed_in": "r²SCAN", "starting_structure": "a calculated one from the Alexandria database"}, "values": {"bulk_modulus_GPa": null, "shear_modulus_GPa": null, "young_modulus_GPa": null, "poisson_ratio": null, "elastically_stable": false, "elastic_constants_GPa": {"C11": 70.7, "C12": 21.8, "C13": 11.4, "C22": 161, "C23": 25.4, "C33": 62.2, "C44": -3.8, "C55": 9.2, "C66": 23.0, "C15": -1.4, "C25": -0.4, "C35": -2.1, "C46": 7.4}, "density_g_per_cm3": 3.71}, "ground_state": {"method": "r²SCAN", "program": "dft", "energy_above_hull_meV_per_atom": 91, "magnetic_order": "none"}, "notes_on_the_results": {"notes": ["The crystal is mechanically unstable, and has no moduli: a strain in the proportions ε₄ = 1, ε₆ = −0.3 lowers its energy."]}, "run_times": {"this_property": ["r²SCAN relaxation in a fixed cell for the elastic constants, 9 runs (11 atoms, 72 k-points): from 6 s (2 steps) to 17 s (7 steps) on 16 vCPUs, summing to 1.8 min."]}}